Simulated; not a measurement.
{"what": "The passage of one H₂O molecule from the gas through monolayer 1H-MoS₂ with a hole of one ring (three Mo and three S columns).", "series": ["Gases through monolayer 1H-MoS₂ with a hole of one ring (three Mo and three S columns) (the gas changes)", "H₂O through openings in monolayer 1H-MoS₂ (the opening changes)", "H₂O through sheets with a hole of one ring (three metal and three chalcogen columns) (the sheet changes)"], "method": "Plane-wave PAW DFT in VASP 6.6.1, with Gaussian smearing of 0.01 eV, and a correction of the energy for the cell's dipole. Structures, and every value that names no other method, are from r²SCAN+rVV10 on Γ alone, at its own lattice constant. Structures, paths and vibrations are on quicker settings (450 eV, coarser grids and softer datasets), and the values under energies are single points at 500 eV. At each minimum and top the next lower total moment was tried too. So was the next higher, if the free guest and the empty sheet have that much, if moments were opposed, or if the gap for turning a spin was under 1.2 eV. Where a low-lying state had two or more unpaired electrons on separate atoms, one start with those opposed was tried as well. The values of HSE06+D3(BJ), rev-vdW-DF2, RPBE+D3(0) are single points at those structures, from r²SCAN+rVV10's lowest spin state and any of another total within 0.4 eV, and not their own minima or saddles. D3 is added by the library dftd3, with no three-body term. Each value under energies includes the change that r²SCAN+rVV10 gave on a shifted 2×2 k-mesh. The periodic cell is neutral, with one guest, and the sheet free-standing, with no substrate or field. Spin is collinear, with no spin–orbit coupling. Energies are static, with no zero-point or thermal terms, except where they say so.", "search": "The learned potential PET-MAD-S 1.6 proposed the structures. It relaxed the gas from 36 random places and turns within the sheet, each at a fixed height and within 3.9 Å of the defect's middle, and from ten above it. From 5 of the lowest of those in which the gas and the sheet stayed whole, it pulled the gas out to both sides, which gave 5 whole ways through. r²SCAN+rVV10 followed the lowest from end to end, by our own optimiser: each image was relaxed across the path, with a spring to its proposed place, and the saddles of any highest humps were then converged with no spring. A saddle's order was tested only in the gas's own vibrations. Minima were relaxed in r²SCAN+rVV10 with every atom free and the cell fixed. No way was tried on which the gas comes out in pieces or changes atoms with the sheet, and reactions weren't searched for, so a lower route or minimum may exist.", "lab_check": "This kind missed four of its five marks against measurements, in r²SCAN+rVV10, one of them only for want of two rates. The barriers out of bilayer silica's cage for Ar, Kr and Xe are 1% under, 11% over and 22% over those that we infer from release temperatures on Ru (Zhong et al., Adv. Funct. Mater. 29, 1806583), so their rise from Ar to Xe is 57% too steep. Ten wells on graphene are 19% deeper in all than values scaled from graphite's, and neon's twice as deep. Three wells' heights are within 4%. Of twelve measured limits on rates through perfect sheets, ten are met, and for two we have no rate. We found no measured barrier for a known vacancy, boundary or hole, so those are unchecked.", "known_errors": "The search can miss a lower path or minimum. Eight random cases were searched again, harder and from another seed: seven gave the same within 2 meV, and one a top 16% higher. In cells 1.8 times as large, three cases on graphene and h-BN had tops and wells within 7%. The other functionals are at the main one's lattice constant, so part of their spread is strain. In graphene and h-BN, RPBE gains about 0.8 eV for each Å by which the sheet's bonds lengthen in all, which can be most of a low barrier, and rev-vdW-DF2 a third of that. On the chalcogenides that turns the relaxations' noise into up to 0.01 eV, or all of helium's well. ", "definitions": "Energies count from the free, relaxed gas and the empty sheet, unless they say otherwise. The path runs from above the sheet to below it. A height is that of the gas's centre of mass over the sheet's middle plane, as that lies about the opening. A well is a minimum in which the gas is whole, and none of its atoms lies within 1.2 times their covalent radii's sum of one of the sheet's. A minimum that fails that test counts as bonded, but for a noble gas's. The energy that is simply called the well's is that of the lowest before the path's first hump, or where the faces are alike, of any deeper one after its last, whose mirror image would come first. One within the opening is any between the first and last humps, and can lie outside the sheet. The contacts are the shortest, and the tightest for the atoms' covalent radii, and needn't be whole shells. An element's widening is the mean move, away from the gas and within the sheet's plane, of its atom that is nearest to the gas and any up to 0.3 Å further. A tilt is the angle of the line from its O to the mean of its H from the upward normal.", "empty_sheet": {"cell": "Mo24S48", "lattice_constant_A": 3.176, "faces_are_alike": true, "widest_straight_channel_radius_to_the_nuclei_A": 3.45, "cell_moment_muB": 0, "largest_opposed_moments_in_the_atoms'_spheres_muB": {"HSE06+D3(BJ)": [0.58, -0.56]}, "gap_between_the_cells_levels_at_Γ_eV": {"HSE06+D3(BJ)": 0.88}, "about": "This is the lowest form that was found from starts near the plain cut. One whose atoms have hopped to other sites could be lower.", "largest_move_as_the_opening_relaxed_A": 0.22}, "free_gas": {"bonds_A": ["O–H 0.964", "O–H 0.964"], "moment_muB": 0}, "outcome": "In r²SCAN+rVV10 the top lies under the free gas, so it's a barrier only to a molecule that has settled in a well. The gas bonds to the opening on its way, so it may stay there, and block it or react further, instead of passing. The search met a minimum in which the gas has bonded to the sheet, 1.93 eV under the free gas in r²SCAN+rVV10, which includes any change in the sheet's own form.", "energies": {"top_over_the_free_gas_eV": {"r²SCAN+rVV10": -1.73, "HSE06+D3(BJ)": -1.82, "rev-vdW-DF2": -1.52, "RPBE+D3(0)": -1.32}, "bonded_minimum_over_the_free_gas_eV": {"r²SCAN+rVV10": -1.93, "HSE06+D3(BJ)": -1.99, "rev-vdW-DF2": -1.74, "RPBE+D3(0)": -1.52}}, "the_gas's_vibrations_per_cm": {"about": "Harmonic, with the sheet held still, and negative where imaginary. Those under about 100 are within the noise.", "free": [1612, 3812, 3924], "at_the_top": [99, 170, 353, 396, 645, 1481, 3529, 3646], "along_the_path": -270}, "what_zero_point_energy_would_add_to_the_top_eV": 0.06, "bonded_minimum": {"height_A": -0.74, "from_the_axis_A": 1.65, "tilt_degrees": 145, "own_bonds_A": ["O–H 0.992", "O–H 0.992"], "closest_contacts_A": ["O to Mo 2.11"], "bader_charge_e": 0.02, "largest_move_of_a_sheet_atom_A": 0.08, "cell_moment_muB": 0, "largest_opposed_moments_in_the_atoms'_spheres_muB": {"r²SCAN+rVV10": [0.44, -0.44], "HSE06+D3(BJ)": [0.58, -0.59]}, "gap_between_the_cells_levels_at_Γ_eV": {"r²SCAN+rVV10": 0.47, "HSE06+D3(BJ)": 0.92}}, "top_of_the_path": {"height_A": -0.01, "from_the_axis_A": 1.5, "tilt_degrees": 89, "own_bonds_A": ["O–H 0.977", "O–H 0.977"], "closest_contacts_A": ["O to Mo 2.10"], "bader_charge_e": 0.03, "widening_A": {"Mo": 0.0}, "largest_move_of_a_sheet_atom_A": 0.05, "cell_moment_muB": 0, "largest_opposed_moments_in_the_atoms'_spheres_muB": {"r²SCAN+rVV10": [0.54, -0.54], "HSE06+D3(BJ)": [0.72, -0.72], "RPBE+D3(0)": [0.16, -0.16]}, "gap_between_the_cells_levels_at_Γ_eV": {"r²SCAN+rVV10": 0.5, "HSE06+D3(BJ)": 0.92}}, "path": {"about": "In r²SCAN+rVV10 on the quicker settings and the coarser mesh, with the smearing's entropy. Here energies count from the first image, in which the gas is already near the sheet. The images include the saddles that were climbed. The others are only roughly relaxed, on springs, and can lie a few per cent over those. Of two humps that mirror each other only one was climbed. ", "images_height_A": [5.09, 4.53, 4.0, 3.47, 2.94, 2.44, 1.92, 1.38, 0.87, 0.38, -0.01, -0.31, -0.8, -1.31, -1.85, -2.39, -2.92, -3.49, -4.01, -4.56, -5.09], "images_eV": [0.0, -0.05, -0.12, -0.21, -0.4, -0.81, -1.34, -1.71, -1.89, -1.84, -1.7, -1.82, -1.89, -1.74, -1.4, -0.87, -0.42, -0.21, -0.11, -0.04, 0.0], "images_tilt_degrees": [109, 104, 105, 102, 83, 73, 72, 47, 36, 41, 89, 138, 146, 134, 108, 107, 98, 69, 56, 45, 50], "saddles": [{"height_A": -0.01, "eV": -1.7}]}, "structures": {"about": "Cartesian positions in Å, from r²SCAN+rVV10, of the guest and then of 24 of the sheet's atoms about its way.", "cell": [[14.29, 8.25, 0.0], [-14.29, 8.25, 0.0], [0.0, 0.0, 17.0]], "empty": ["Mo 4.66 -0.90 0.00", "Mo 3.16 1.83 0.00", "S 4.70 0.93 1.55", "S 4.70 0.93 -1.55", "S -3.15 3.60 1.56", "S -3.15 3.60 -1.55", "S 0.00 3.46 1.52", "S 0.00 3.45 -1.51", "S 3.15 3.60 1.56", "Mo -3.10 -3.59 0.00", "S -1.55 -4.53 1.56", "S -1.55 -4.53 -1.56", "Mo 0.00 -3.66 0.00", "S 1.55 -4.53 1.55", "S 1.55 -4.53 -1.56", "Mo 3.10 -3.58 0.00", "S 2.99 -1.72 1.51", "S 3.00 -1.72 -1.52", "Mo -4.66 -0.90 0.00", "S -2.99 -1.72 1.51", "S -2.99 -1.72 -1.51", "S -4.70 0.93 1.55", "S -4.70 0.93 -1.55", "Mo -3.16 1.83 0.00"], "bonded_minimum": ["O 0.00 -1.68 -0.70", "H 0.84 -1.38 -1.13", "H -0.84 -1.38 -1.13", "Mo 4.68 -0.90 -0.01", "Mo 3.17 1.84 0.00", "S 4.71 0.93 1.55", "S 4.71 0.94 -1.55", "S -3.16 3.61 1.56", "S -3.15 3.61 -1.55", "S 0.00 3.46 1.52", "S 0.00 3.45 -1.51", "S 3.16 3.61 1.56", "Mo -3.10 -3.59 -0.01", "S -1.55 -4.54 1.57", "S -1.54 -4.54 -1.54", "Mo 0.00 -3.67 0.02", "S 1.55 -4.54 1.57", "S 1.54 -4.54 -1.54", "Mo 3.10 -3.59 -0.01", "S 2.99 -1.70 1.46", "S 3.04 -1.74 -1.58", "Mo -4.68 -0.90 -0.01", "S -2.99 -1.70 1.46", "S -3.04 -1.74 -1.58", "S -4.71 0.93 1.55", "S -4.71 0.94 -1.55", "Mo -3.17 1.84 0.00"], "top_of_the_path": ["O 0.00 -1.56 -0.01", "H 0.82 -1.03 0.00", "H -0.83 -1.04 -0.01", "Mo 4.69 -0.91 0.00", "Mo 3.17 1.85 0.00", "S 4.71 0.93 1.55", "S 4.71 0.93 -1.55", "S -3.16 3.61 1.56", "S -3.16 3.61 -1.56", "S 0.00 3.45 1.51", "S 0.00 3.45 -1.51", "S 3.16 3.61 1.56", "Mo -3.10 -3.58 0.00", "S -1.54 -4.54 1.55", "S -1.54 -4.54 -1.56", "Mo 0.00 -3.66 -0.01", "S 1.54 -4.54 1.55", "S 1.54 -4.55 -1.56", "Mo 3.10 -3.58 0.00", "S 3.03 -1.72 1.52", "S 3.04 -1.72 -1.52", "Mo -4.69 -0.90 0.00", "S -3.03 -1.72 1.51", "S -3.04 -1.72 -1.52", "S -4.71 0.93 1.55", "S -4.71 0.93 -1.55", "Mo -3.17 1.85 0.00"]}, "run_times": ["r²SCAN+rVV10 relaxations of the perfect sheet's unit in VASP, at eight lattice constants (3 atoms): 1,317 s on 8 vCPUs (AMD EPYC).", "starting structures, relaxed by the learned potential PET-MAD-S 1.6, 2 runs (72 atoms): 32 to 167 s each on 4 vCPUs (AMD EPYC, Intel Xeon).", "r²SCAN+rVV10 relaxation in VASP, with any trials of other spin states, 8 runs (72 to 75 atoms): 2,685 to 22,526 s each on 32 vCPUs (AMD EPYC, Intel Xeon).", "r²SCAN+rVV10 relaxation in VASP, with any trials of other spin states (3 atoms): 185 s on 8 vCPUs (AMD EPYC).", "a search for resting places and paths, by the learned potential PET-MAD-S 1.6 (75 atoms): 866 s on 8 vCPUs (AMD EPYC).", "r²SCAN+rVV10 relaxation of one image across its path, in VASP, 21 runs (75 atoms): 1,336 to 6,882 s each on 16 vCPUs (AMD EPYC, Intel Xeon).", "r²SCAN+rVV10 search for a saddle in VASP, with the guest's vibrations and any trials of other spin states there (75 atoms): 6,806 s on 32 vCPUs (Intel Xeon).", "single points in VASP, with any trials of other spin states, by r²SCAN+rVV10, rev-vdW-DF2, RPBE+D3(0), 3 runs (72 to 75 atoms): 19,402 to 24,436 s each on 16 vCPUs (AMD EPYC, Intel Xeon).", "single points in VASP, with any trials of other spin states, by r²SCAN+rVV10, HSE06+D3(BJ), 3 runs (72 to 75 atoms): 14,230 to 17,677 s each on 32 vCPUs (AMD EPYC, Intel Xeon).", "single points in VASP, with any trials of other spin states, by r²SCAN+rVV10 (72 atoms): 10,770 s on 16 vCPUs (AMD EPYC).", "the guest's vibrations by finite differences, in r²SCAN+rVV10, in VASP (3 atoms): 719 s on 8 vCPUs (AMD EPYC).", "single points in VASP, with any trials of other spin states, by r²SCAN+rVV10, rev-vdW-DF2, RPBE+D3(0) (3 atoms): 356 s on 8 vCPUs (Intel Xeon).", "single points in VASP, with any trials of other spin states, by r²SCAN+rVV10, HSE06+D3(BJ) (3 atoms): 154 s on 8 vCPUs (AMD EPYC).", "single points in VASP, with any trials of other spin states, by r²SCAN+rVV10 (3 atoms): 125 s on 8 vCPUs (AMD EPYC)."]}